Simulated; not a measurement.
{"formula": "ZrS2", "space_group": "P6_3mc", "property": "lattice thermal conductivity", "of": {"temperature_K": 600}, "method": {"name": "the phonons' Boltzmann equation with three-phonon, four-phonon and isotope scattering, and wave-like tunnelling between branches, on forces from r²SCAN+rVV10", "program": "The DFT code, phono3py 4.13 and FourPhonon 1.3, with our own scripts for the force constants", "known_error": "In our tests near 300 K, some in PBEsol, crystals that were too anharmonic for this method or had imaginary modes came out at 0.3 to 4 times the measured value."}, "notes": ["An element's sites are numbered in the order in which the structure lists them.", "Wavevectors q are in the reciprocal axes of the conventional cell.", "The remaining notes are on the crystal's structure and ground state.", "The gap in r²SCAN+rVV10 is typically 20 to 30% too narrow, by our tests."], "caution": "Some of these results are doubtful; see the notes after them.", "values": {"conductivity_W_per_m_K": null}, "structure": {"cell": {"a": 3.677, "c": 11.854}, "sites": [["Zr", "2b", "1/3", "2/3", 0], ["S", "2a", 0, 0, 0.1216], ["S", "2b", "1/3", "2/3", 0.3785]], "relaxed_in": "r²SCAN+rVV10", "starting_structure": "a calculated one from the Open Quantum Materials Database"}, "ground_state": {"method": "r²SCAN+rVV10", "program": "dft", "energy_above_hull_meV_per_atom": 0, "magnetic_order": "none"}, "notes_on_the_results": {"notes": ["The conductivity isn't settled, since at 600 K the calculated widths of its phonons are on average 10.8% of their frequencies, and we trust this perturbation theory only up to 8%. The fitted force constants give no imaginary phonon.", "The solution itself came to 4.77 W/(m K), as a mean over directions. That and the figures below may be far off, and count as no values. In our tests, crystals that were too anharmonic mostly came out at 0.4 to 0.9 times their measured conductivities, but CuI at 4 times. The force constants were fitted to the forces in 124 randomly displaced supercells, with Born charges found by perturbation theory with r²SCAN.", "By direction, the solution came to 6.66 W/(m K) in the plane of a and b, and 0.99 along c. Across weak bonds the value is the least sure: in three layered crystals, other random supercells moved it by 11 to 24%, and the ratio of the best direction to the worst by up to 37%.", "The heat capacity is 1.74 MJ/(m³ K). In displacements as large as classical thermal motion's, the cubic forces are 24% of the harmonic ones. The strongest bonds set that figure, which says little of a loosely held atom. Over all the modes, most of which carry little heat, the phonons' widths are on average 10.8% of their frequencies. Four-phonon collisions make 16% of the scattering of those that carry the heat.", "Half of the heat is carried by phonons below 59 cm⁻¹, and nine tenths below 151, in a spectrum that reaches 351. Half is carried by free paths of over 26 nm, in modes that hold 1.3% of the heat capacity. Half is carried by phonons that are faster than 3.8 km/s, and half by those that live longer than 6.0 ps. These medians follow whichever modes still carry the heat, so more scattering can raise them. Those figures are of the mean over directions. In the worst one, half of the heat is carried by modes that hold 0.26% of the heat capacity, and the carriers' velocities have a median component that way of 1.9 km/s, and their lifetimes a median of 9.6 ps. In the best, those are 0.71%, 3.3 km/s and 5.4 ps.", "By frequency, 39% of the heat is carried below 40 cm⁻¹, and from there, in steps of 20 cm⁻¹, the shares are 12, 9, 11, 8, 8, 6, 3 and 1%, with 4% above 200. By branch, counted from the lowest at each wavevector, the first 6 carry 8, 15, 10, 20, 24 and 17%, and the other 12 together 5%.", "These are the 8 modes with the largest shares of the heat on this mesh of 1,805 wavevectors, each with its number of equivalent wavevectors, its frequency, speed and lifetime, and their joint share: branch 4 at q = (1/19, 0, 0), ×6, 34 cm⁻¹, 6.1 km/s, 45 ps, 6.3%; branch 4 at q = (1/19, 0, 1/5), ×12, 36 cm⁻¹, 5.8 km/s, 25 ps, 5.9%; branch 2 at q = (1/19, 0, 1/5), ×12, 23 cm⁻¹, 3.6 km/s, 59 ps, 5.3%; branch 2 at q = (1/19, 0, 0), ×6, 22 cm⁻¹, 3.8 km/s, 90 ps, 4.9%; branch 5 at q = (1/19, 0, 2/5), ×12, 39 cm⁻¹, 4.5 km/s, 19 ps, 2.2%; branch 1 at q = (1/19, 0, 2/5), ×12, 25 cm⁻¹, 3.1 km/s, 32 ps, 1.9%; branch 5 at q = (1/19, 1/19, 1/5), ×12, 59 cm⁻¹, 5.7 km/s, 8.9 ps, 1.6%; branch 5 at q = (1/19, 0, 1/5), ×12, 40 cm⁻¹, 4.8 km/s, 13 ps, 1.6%. The modes nearest Γ also stand for the longer waves that the mesh misses, so their shares, and those of the lowest frequencies, depend on the mesh. The four-phonon rates are sampled at random, so the lifetime and share of a mode that is scattered mostly that way can be far off.", "It would be 27% higher without four-phonon scattering, 1% higher with one isotope of each element, and 4% lower by relaxation times, which treat every collision as resisting the flow. Tunnelling between modes gives 4% of it, or 0.20 W/(m K), which is left out of the shares of the heat above. Our own correction for the longest sound waves, which phono3py's mesh samples poorly, gives 9% of the conductivity. In grains of 100 nm, whose walls scatter every phonon, it is 3.31 W/(m K), or 69% as much. Of the heat in those grains, tunnelling aside, half is carried below 87 cm⁻¹ and nine tenths below 165, and the lowest three branches carry 30%. With the bulk crystal's tunnelling, the conductivity within such a grain is 4.59 W/(m K) along a, 4.59 along b and 0.75 along c. Tunnelling isn't calculated again for the mean values without four-phonon scattering, with one isotope of each element and in grains, but is held at 0.20 W/(m K).", "By the fitted force constants, the lowest optical mode at Γ is 23 cm⁻¹, moving the atoms mostly perpendicular to c, with 61% of its kinetic energy on Zr and 39% on S (19% on S2 and 19% on S1); and the lowest mode of the waves that double the cell, at A, is 17 cm⁻¹, moving the atoms mostly perpendicular to c, with 60% of its kinetic energy on Zr and 40% on S (20% on S2 and 20% on S1). Under 40 cm⁻¹ the fit can be off by tens of cm⁻¹, and can hide a weak instability.", "At 600 K its phonons are strongly damped. Heat then also shifts their frequencies, which is left out, and can change the value by a third or more.", "A separate calculation of its harmonic spectrum, by frozen waves, found no imaginary mode at its own wavevectors."]}, "run_times": {"this_property": ["Drawing of randomly displaced supercells: 1 s on 4 vCPUs (AMD EPYC).", "r²SCAN+rVV10 single point, 98 runs: from 6 s (30 atoms, 12 k-points) to 16 s (30 atoms, 20 k-points) on 16 vCPUs (AMD EPYC), summing to 15 min.", "r²SCAN+rVV10 single point, 30 runs (18 atoms): from 9 s to 16 s (both of those: 18 k-points) on 4 vCPUs (AMD EPYC), summing to 6.4 min.", "r²SCAN DFPT permittivity and Born charges with their ground state (6 atoms, 192 k-points, 576-point k-mesh for the density and further k-points of its own for the field's response): 50 s on 4 vCPUs (AMD EPYC).", "phono3py and FourPhonon, phonon Boltzmann transport with three-phonon scattering and randomly sampled four-phonon processes, after a fit of force constants to given forces (6 atoms, 1,805 three-phonon q-points): 2.1 min on 16 vCPUs (Intel Xeon).", "Together these used 4.9 vCPU-hours."]}}